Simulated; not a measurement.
{"formula": "BaCu2Ga", "space_group": "R-3m", "property": "plasma frequency and Fermi velocity", "method": {"name": "r²SCAN", "program": "The DFT code and BoltzTraP2 26.3.1", "known_error": "In our tests on 28 metals, its plasma frequencies missed the measured ones by 13% in the median and were mostly too high, most of all in the magnets Fe and FeSn, at 1.7 and 2.6 times the measured."}, "notes": ["BoltzTraP2 interpolated the bands from 264 irreducible k-points. The sums over the Fermi surface are at 300 K, without spin–orbit coupling. The plasma frequency is Drude's, unscreened. All electrons are taken to have one mean free path λ, which isn't calculated. Correlations that make electrons heavier are left out."], "values": {"plasma_frequency_eV": 5.19, "rms_fermi_velocity_1e5_m_per_s": 7.16, "resistivity_times_mean_free_path_1e-16_ohm_m2": 14.5, "lowest_plasma_frequency_eV": 2.21, "highest_plasma_frequency_eV": 6.17, "resistivity_times_mean_free_path_along_best_axis_1e-16_ohm_m2": 10.7, "resistivity_times_mean_free_path_along_worst_axis_1e-16_ohm_m2": 53.0}, "structure": {"cell": {"a": 4.276, "c": 17.022}, "sites": [["Ba", "3a", 0, 0, 0], ["Cu", "6c", 0, 0, 0.1852], ["Ga", "3b", 0, 0, 0.5]], "relaxed_in": "r²SCAN", "starting_structure": "a calculated one from the Materials Project"}, "ground_state": {"method": "r²SCAN", "program": "dft", "energy_above_hull_meV_per_atom": 5, "magnetic_order": "none"}, "notes_on_the_results": {"notes": ["The plasma frequency is 6.17 eV in the ab plane and 2.21 along c, with a root mean square of 5.19.", "The resistivity times λ is 10.7 × 10⁻¹⁶ Ω m² in the ab plane and 53.0 along c, with a harmonic mean of 14.5."]}, "run_times": {"this_property": ["r²SCAN single point with band energies, 3 runs (4 atoms, 675 k-points): from 8 s (bands at 98 k-points) to 14 s (bands at 320 k-points) on 4 vCPUs (AMD EPYC), summing to 34 s.", "BoltzTraP2, band interpolation and Boltzmann transport, 2 runs (4 atoms, 3 bands): 8 s (98 irreducible k-points) and 8 s (264 irreducible k-points) on 4 vCPUs (Intel Xeon).", "Together these used 3.3 vCPU-minutes."]}}